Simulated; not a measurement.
{"material": "amorphous SiO₂/largely crystalline HfO₂ with an oxide layer of 75% Ta and 25% Nb", "family": "dipole layers between amorphous silica and largely crystalline hafnia", "design": {"dopant": "Ta", "codopant": "Nb", "share": 25}, "added_cations_1e14_per_cm2": {"Nb": 1.81, "Ta": 5.44}, "method": "Learned potentials made this structure. NEP89 quenched the two films, and PET-MAD relaxed them, and then, with every mass set to 25 u, melted the middle of the stack at 5000 K, held it at 3200 K for 4.5 ps, cooled it to 1400 K in 9 ps and then to 100 K, and relaxed it. r²SCAN at 500 eV (PAW, Γ point, dipole correction) then relaxed it for up to 12 steps, towards 0.12 eV/Å. Atoms tagged 0 stayed where the potentials put them, and those tagged 2 moved as one body. The undoped stacks' and crystalline oxides' values were calculated beforehand in the DFT code, with the same PAW files. A threshold shift is the vacuum step of a blank, which is the same stack with a layer of HfO₂, less this stack's.", "check_against_measurements": "This method missed its check: for six elements, differences between mean shifts were 0.32 V off, where 0.25 was allowed and predicting no change gives 0.44. That supports a large change's direction, and not its size. The other quantities are unchecked. No measured shift was compared for Nb.", "limits": "There is no silicon channel, gate metal or fixed charge, and the layer was put at the interface by hand. The potentials have no explicit long-range electrostatics. PET-MAD's energies favour large dipoles more than r²SCAN's do, so it probably exaggerates differences between layers. The slab's free faces can set its gap. The melt's height is fixed by an assumed volume for each oxide, which the added thickness mostly repeats.", "note": "This is one small glass. Its step scatters from glass to glass by 0.6 to 1.2 V, depending on the layer, so only the mean of many is a prediction. A state's shares are as the DFT code divides it among the atoms, and another division would give other shares.", "zero_of_the_shifts": "The blank only adds HfO₂ to HfO₂, which should shift nothing, yet its vacuum step lies 0.26 ± 0.05 V from that of the stack with no layer, for an unknown cause. So the zero of these shifts is unsure by about that much, and those from the blank were mostly more negative than the measured ones. This layer's mean shift is negative from the blank and positive from the stack with no layer, so the calculation doesn't show which way it moves a threshold.", "threshold_shift_of_all_cells_V": {"mean": -0.196, "standard_error": 0.076, "cells": 127, "mean_from_the_stack_with_no_layer": 0.067}, "r2SCAN": {"vacuum_step_hafnia_less_silica_eV": -0.849, "slab_gap_eV": 3.463, "highest_filled_state_shares": {"Si": 0.0, "O": 0.95, "Hf": 0.05, "Ta": 0.0, "Nb": 0.0}, "lowest_empty_state_shares": {"Si": 0.0, "O": 0.34, "Hf": 0.03, "Ta": 0.53, "Nb": 0.1}, "threshold_shift_V": -0.556, "largest_force_left_eV_per_angstrom": 0.11, "dopants": {"Nb": {"effective_coordination_number": 3.99, "oxygen_bond_angstrom": 1.867, "share_of_its_oxygens_on_Si": 0.22, "share_of_its_oxygens_on_Hf": 0.33}, "Ta": {"effective_coordination_number": 5.27, "oxygen_bond_angstrom": 1.966, "share_of_its_oxygens_on_Si": 0.0, "share_of_its_oxygens_on_Hf": 0.67}}, "Si_O_Si_bridges": 46, "oxygens_on_one_Si": 4, "O_O_bonds": 0}, "structure_from_the_learned_potentials": {"cell_angstrom": [10.5, 10.5, 30.0], "elements": "Si O Si O O Si Si O Si O O O O Si O Si O O O O Si O Si O O Si Si Si O O O O Si O O Si O O O Si O O O Si O Si O O O O O O O Si Si O O O O O O O Si Si Si O Si O O Si O O O Hf O O O Hf Hf O Hf O O O O O O O O O O Hf O O O Hf O O O Hf O O O O O Hf O O O Hf O Hf O Hf Hf O Hf O O O O O Hf Hf O Hf Hf O O O Hf O Hf Hf O O Hf O O O Hf O Hf Hf O Ta Ta O O O Nb O Nb Ta O Ta O O O O O O O O O O Ta O Ta O O O", "tags": "0000110001101111111110100001111010101101010011010100110011100000000011001221112122121221222111111121221122212212212212111222111122122112212221111111111111111111111111111111", "positions_angstrom": [[4.75, 7.036, 8.761], [2.42, 5.132, 6.015], [0.911, 1.338, 6.28], [9.968, 1.146, 5.511], [8.074, 0.685, 12.115], [7.15, 5.503, 9.356], [4.015, 5.354, 6.392], [6.361, 6.863, 8.971], [9.177, 10.267, 5.944], [10.301, 8.05, 10.084], [5.404, 1.122, 12.069], [8.077, 5.046, 8.113], [1.613, 3.684, 12.637], [4.122, 0.724, 11.072], [5.994, 4.5, 10.026], [0.226, 8.273, 11.662], [2.937, 4.358, 10.502], [1.842, 7.949, 11.765], [4.518, 0.787, 9.51], [2.17, 8.825, 9.377], [1.647, 4.66, 9.537], [4.184, 5.686, 8.001], [2.99, 8.454, 10.726], [8.884, 2.545, 8.225], [4.571, 6.675, 5.604], [6.017, 2.934, 6.367], [1.333, 4.062, 6.608], [6.895, 1.618, 11.54], [6.792, 8.233, 13.675], [3.976, 8.148, 14.215], [3.71, 9.718, 11.415], [9.097, 10.41, 7.584], [0.145, 3.591, 11.921], [2.568, 8.235, 5.623], [2.963, 1.806, 11.36], [8.727, 3.839, 7.252], [10.372, 9.81, 12.089], [6.949, 1.371, 9.934], [7.56, 3.459, 6.163], [9.905, 5.944, 13.578], [10.188, 4.301, 6.615], [7.061, 3.163, 12.024], [1.618, 2.688, 5.774], [0.97, 7.788, 8.976], [1.434, 6.234, 9.183], [9.616, 0.645, 11.581], [4.386, 8.223, 7.7], [10.237, 2.047, 12.062], [6.209, 0.022, 7.619], [9.711, 0.66, 9.974], [0.701, 8.116, 7.442], [10.209, 9.089, 5.423], [0.363, 4.056, 10.365], [2.984, 3.39, 11.812], [6.171, 10.5, 5.989], [0.667, 1.459, 7.879], [9.98, 7.245, 12.629], [4.168, 3.522, 12.879], [4.11, 7.364, 10.238], [5.818, 1.536, 5.528], [7.659, 10.104, 5.414], [1.819, 3.884, 8.13], [4.148, 8.184, 6.078], [5.887, 1.155, 8.729], [1.2, 8.951, 6.137], [4.926, 4.071, 5.975], [9.696, 1.158, 8.47], [5.078, 9.391, 5.488], [7.944, 5.552, 10.803], [6.709, 4.68, 11.518], [1.77, 10.483, 6.149], [5.759, 2.565, 7.938], [6.675, 7.78, 20.971], [4.282, 2.462, 24.162], [0.282, 9.466, 22.574], [6.745, 5.985, 19.176], [4.378, 4.225, 20.218], [5.34, 9.606, 20.466], [6.948, 7.712, 23.059], [5.212, 1.943, 18.422], [4.285, 5.96, 24.161], [3.139, 0.712, 24.584], [4.202, 0.947, 20.583], [5.581, 7.71, 24.532], [10.358, 4.39, 16.563], [0.284, 5.964, 22.574], [5.533, 9.464, 22.575], [3.44, 0.43, 14.501], [0.33, 4.212, 24.529], [8.058, 2.462, 22.77], [8.061, 5.962, 22.768], [9.141, 5.968, 16.699], [6.592, 9.245, 18.847], [5.554, 6.341, 15.567], [2.373, 2.648, 18.725], [5.275, 6.049, 20.522], [9.093, 9.25, 18.43], [3.857, 9.504, 19.101], [8.389, 4.212, 24.582], [0.117, 6.113, 20.357], [5.53, 2.463, 22.575], [3.141, 7.713, 24.583], [1.587, 0.405, 20.811], [1.46, 7.781, 20.847], [0.279, 2.461, 22.571], [9.534, 2.461, 24.158], [3.138, 4.213, 24.586], [1.403, 9.652, 15.431], [5.58, 4.211, 24.531], [9.537, 9.461, 24.162], [6.986, 3.944, 21.056], [9.534, 5.961, 24.159], [0.332, 0.713, 24.531], [3.131, 4.402, 18.452], [1.697, 4.212, 23.058], [2.811, 9.463, 22.772], [2.728, 0.734, 19.178], [5.533, 5.962, 22.574], [9.379, 6.231, 18.775], [9.426, 7.855, 20.737], [7.578, 2.756, 18.99], [8.391, 0.714, 24.586], [4.284, 9.462, 24.16], [6.947, 0.712, 23.06], [3.123, 0.415, 17.022], [10.491, 9.671, 20.421], [7.98, 7.673, 19.362], [4.357, 6.363, 18.485], [2.808, 2.463, 22.773], [2.812, 5.961, 22.772], [5.619, 2.448, 20.381], [5.581, 0.714, 24.533], [1.697, 0.711, 23.056], [2.762, 7.786, 19.135], [0.049, 7.445, 16.679], [8.059, 9.462, 22.778], [1.699, 7.712, 23.057], [6.709, 0.772, 20.959], [8.39, 7.709, 24.585], [0.332, 7.713, 24.53], [6.947, 4.212, 23.057], [5.028, 4.176, 17.417], [4.43, 2.174, 14.345], [8.807, 2.71, 20.62], [9.649, 4.581, 12.699], [7.299, 9.612, 17.038], [0.011, 9.281, 16.932], [2.948, 2.776, 15.472], [8.875, 9.506, 15.942], [2.466, 4.974, 16.633], [1.299, 4.203, 15.43], [3.032, 8.091, 17.006], [5.544, 7.09, 13.828], [6.524, 2.706, 17.333], [4.152, 7.677, 20.686], [3.678, 9.271, 15.788], [5.944, 5.614, 12.592], [0.615, 2.404, 14.97], [8.802, 6.094, 14.72], [10.082, 4.183, 20.56], [7.47, 7.355, 17.175], [5.97, 2.454, 15.476], [7.364, 0.942, 17.055], [0.864, 5.66, 14.296], [9.472, 0.869, 20.443], [1.851, 5.788, 19.291], [1.72, 1.064, 15.769], [5.567, 9.417, 16.201], [5.954, 5.874, 17.349], [0.473, 0.774, 17.138], [7.414, 4.607, 16.953], [1.189, 9.275, 18.692]]}, "structure_after_r2SCAN": {"cell_angstrom": [10.5, 10.5, 30.0], "elements": "Si O Si O O Si Si O Si O O O O Si O Si O O O O Si O Si O O Si Si Si O O O O Si O O Si O O O Si O O O Si O Si O O O O O O O Si Si O O O O O O O Si Si Si O Si O O Si O O O Hf O O O Hf Hf O Hf O O O O O O O O O O Hf O O O Hf O O O Hf O O O O O Hf O O O Hf O Hf O Hf Hf O Hf O O O O O Hf Hf O Hf Hf O O O Hf O Hf Hf O O Hf O O O Hf O Hf Hf O Ta Ta O O O Nb O Nb Ta O Ta O O O O O O O O O O Ta O Ta O O O", "tags": "0000110001101111111110100001111010101101010011010100110011100000000011001221112122121221222111111121221122212212212212111222111122122112212221111111111111111111111111111111", "positions_angstrom": [[4.75, 7.036, 8.761], [2.42, 5.132, 6.015], [0.911, 1.338, 6.28], [9.968, 1.146, 5.511], [8.128, 0.66, 12.101], [7.167, 5.511, 9.357], [4.015, 5.354, 6.392], [6.361, 6.863, 8.971], [9.177, 10.267, 5.944], [10.312, 8.054, 10.086], [5.471, 1.12, 12.044], [8.077, 5.046, 8.113], [1.705, 3.675, 12.632], [4.162, 0.721, 11.075], [6.036, 4.497, 10.041], [0.26, 8.259, 11.661], [2.981, 4.356, 10.479], [1.875, 7.952, 11.756], [4.524, 0.797, 9.506], [2.178, 8.823, 9.372], [1.678, 4.661, 9.538], [4.184, 5.686, 8.001], [3.011, 8.459, 10.716], [8.884, 2.545, 8.225], [4.571, 6.675, 5.604], [6.017, 2.934, 6.367], [1.333, 4.062, 6.608], [6.967, 1.596, 11.504], [7.094, 8.209, 13.581], [4.264, 8.188, 14.114], [3.749, 9.715, 11.397], [9.097, 10.41, 7.584], [0.231, 3.56, 11.93], [2.568, 8.235, 5.623], [3.024, 1.81, 11.38], [8.727, 3.839, 7.252], [10.421, 9.795, 12.089], [6.982, 1.344, 9.905], [7.56, 3.459, 6.163], [10.042, 5.91, 13.57], [10.188, 4.301, 6.615], [7.164, 3.135, 11.983], [1.618, 2.688, 5.774], [0.97, 7.788, 8.976], [1.442, 6.232, 9.183], [9.674, 0.63, 11.582], [4.386, 8.223, 7.7], [10.315, 2.019, 12.068], [6.209, 0.022, 7.619], [9.741, 0.663, 9.974], [0.701, 8.116, 7.442], [10.209, 9.089, 5.423], [0.416, 4.033, 10.375], [3.074, 3.403, 11.798], [6.171, 10.5, 5.989], [0.667, 1.459, 7.879], [10.05, 7.203, 12.612], [4.288, 3.559, 12.824], [4.115, 7.357, 10.232], [5.818, 1.536, 5.528], [7.659, 10.104, 5.414], [1.819, 3.884, 8.13], [4.148, 8.184, 6.078], [5.887, 1.155, 8.729], [1.2, 8.951, 6.137], [4.926, 4.071, 5.975], [9.696, 1.158, 8.47], [5.078, 9.391, 5.488], [8.017, 5.541, 10.765], [6.809, 4.659, 11.505], [1.77, 10.483, 6.149], [5.759, 2.565, 7.938], [7.004, 7.747, 20.879], [4.628, 2.418, 24.067], [0.628, 9.422, 22.478], [7.071, 5.95, 19.101], [4.711, 4.186, 20.118], [5.673, 9.578, 20.378], [7.294, 7.668, 22.964], [5.52, 1.887, 18.326], [4.631, 5.916, 24.066], [3.485, 0.668, 24.488], [4.536, 0.924, 20.501], [5.927, 7.666, 24.436], [10.646, 4.308, 16.516], [0.63, 5.92, 22.478], [5.878, 9.42, 22.48], [3.709, 0.436, 14.423], [0.675, 4.168, 24.433], [8.404, 2.418, 22.675], [8.406, 5.918, 22.673], [9.456, 5.905, 16.665], [6.914, 9.22, 18.757], [5.821, 6.368, 15.537], [2.703, 2.62, 18.618], [5.597, 6.02, 20.436], [9.411, 9.207, 18.332], [4.178, 9.47, 19.027], [8.734, 4.168, 24.486], [0.45, 6.065, 20.277], [5.876, 2.419, 22.48], [3.486, 7.669, 24.488], [1.927, 0.36, 20.701], [1.796, 7.741, 20.758], [0.625, 2.417, 22.476], [9.88, 2.417, 24.063], [3.484, 4.169, 24.491], [1.696, 9.621, 15.346], [5.926, 4.167, 24.436], [9.883, 9.417, 24.066], [7.334, 3.885, 20.958], [9.879, 5.917, 24.063], [0.678, 0.669, 24.435], [3.457, 4.369, 18.342], [2.043, 4.168, 22.962], [3.156, 9.419, 22.676], [3.083, 0.714, 19.094], [5.879, 5.918, 22.479], [9.691, 6.177, 18.711], [9.761, 7.809, 20.651], [7.891, 2.69, 18.894], [8.737, 0.67, 24.491], [4.63, 9.418, 24.065], [7.293, 0.668, 22.965], [3.442, 0.37, 16.939], [10.834, 9.62, 20.339], [8.308, 7.642, 19.284], [4.68, 6.322, 18.406], [3.154, 2.419, 22.678], [3.157, 5.917, 22.676], [5.954, 2.415, 20.283], [5.926, 0.67, 24.438], [2.043, 0.667, 22.961], [3.093, 7.749, 19.055], [0.372, 7.375, 16.603], [8.405, 9.418, 22.682], [2.045, 7.668, 22.962], [7.041, 0.73, 20.861], [8.736, 7.665, 24.49], [0.677, 7.669, 24.434], [7.292, 4.168, 22.962], [5.346, 4.134, 17.336], [4.667, 2.177, 14.265], [9.141, 2.649, 20.523], [9.737, 4.546, 12.71], [7.62, 9.564, 16.948], [0.334, 9.209, 16.85], [3.209, 2.745, 15.441], [9.203, 9.457, 15.859], [2.743, 4.95, 16.524], [1.56, 4.175, 15.346], [3.362, 8.06, 16.917], [5.816, 7.107, 13.8], [6.836, 2.645, 17.239], [4.476, 7.641, 20.606], [3.991, 9.268, 15.724], [6.104, 5.585, 12.609], [0.89, 2.358, 14.903], [8.959, 6.059, 14.722], [10.405, 4.139, 20.48], [7.795, 7.312, 17.112], [6.219, 2.395, 15.384], [7.691, 0.898, 16.938], [1.021, 5.646, 14.245], [9.798, 0.806, 20.374], [2.178, 5.742, 19.206], [2.002, 1.032, 15.706], [5.887, 9.387, 16.103], [6.279, 5.828, 17.279], [0.791, 0.723, 17.09], [7.718, 4.548, 16.876], [1.498, 9.19, 18.595]]}, "run_times": ["melt and quench of 2 cells with the learned potential PET-MAD, 64 runs (172 atoms): 3,466 to 6,627 s each on 4 vCPUs (AMD EPYC, Intel Xeon).", "r²SCAN relaxation, 128 runs (172 atoms): 137 to 808 s each on 16 vCPUs (AMD EPYC, Intel Xeon).", "HSE06 single point, 4 runs (172 atoms): 474 to 618 s each on 16 vCPUs (AMD EPYC)."]}